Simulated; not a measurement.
{"formula": "Th4Os2Br3", "space_group": "P-3m1", "property": "relaxed structure and formation energy", "method": {"name": "r²SCAN+rVV10", "program": "our DFT code", "known_error": "On layered crystals in our tests, it missed measured formation enthalpies by 0.08 eV per atom and volumes by 1.9% on average. Its competing phases and elements may have used any of our builds. Put on one zero, their energies agreed within 0.13 meV per atom in nine of ten, but about one magnetic run in fifty ended in another state."}, "notes": ["The values with spin–orbit coupling rest on a further run, with no atom moved. All the others leave it out. In our tests on ThN and ThTe, the coupling raised the formation energy by 0.01 eV per atom in our DFT code, but by 0.06 and 0.03 in VASP.", "The hull is built from a list of measured and predicted phases of these elements, in the same method. Most of those were relaxed by a learned potential and then loosely by DFT, which in a few left the potential's cell as it was.", "In our tests the cohesive energies of 22 transition metals missed by 0.4 eV per atom on average, and a compound carries its elements' errors in proportion.", "In our tests the cohesive energies of Th to Cm missed by up to 1 eV per atom.", "The states at the Fermi level are averaged over about 0.1 eV.", "A label such as Th1 counts that element's sites, in the structure's order.", "The formation energy is relative to fcc Th, hcp Os and solid Br₂.", "Our list of phases has no other structure of this formula, so none was compared.", "Thorium has no stable isotope, so this crystal is radioactive."], "structure": {"cell": {"a": 4.136, "c": 18.063}, "sites": [["Th", "2c", 0, 0, 0.3019], ["Th", "2d", "1/3", "2/3", 0.1357], ["Os", "2d", "1/3", "2/3", 0.7853], ["Br", "1a", 0, 0, 0], ["Br", "2d", "1/3", "2/3", 0.4161]], "relaxed_in": "r²SCAN+rVV10", "before_relaxation": {"source": "a calculated one from the Alexandria database", "space_group": "P-3m1", "cell": {"a": 4.171, "c": 18.801}, "sites": [["Th", "2c", 0, 0, 0.2926], ["Th", "2d", "1/3", "2/3", 0.1325], ["Os", "2d", "1/3", "2/3", 0.7911], ["Br", "1a", 0, 0, 0], ["Br", "2d", "1/3", "2/3", 0.4023]]}}, "values": {"formation_energy_eV_per_atom": -1.102, "energy_above_hull_meV_per_atom": 0, "cohesive_energy_eV_per_atom": 6.33, "band_gap_eV": 0.0, "states_at_fermi_level_per_eV_per_atom": 0.55, "unenhanced_sommerfeld_coefficient_mJ_per_K2_per_mol_of_atoms": 1.29, "density_g_per_cm3": 9.61, "volume_Å3_per_atom": 29.73, "magnetic_order": "none", "formation_energy_with_spin_orbit_eV_per_atom": -1.074, "band_gap_with_spin_orbit_eV": 0.0, "states_at_fermi_level_with_spin_orbit_per_eV_per_atom": 0.57, "dimensions_of_bonding": 2, "is_polar": false, "nearest_neighbours_Å": {"Th–Os": 2.78, "Th–Br": 3.15}, "neighbours": {"Th1": "3 Os at 2.86 Å and 3 Br at 3.15 Å", "Th2": "3 Os at 2.78 Å and 3 Br at 3.42 Å", "Os": "6 Th (3 at 2.78 and 3 at 2.86 Å) [octahedron, angles 86 to 96°]", "Br1": "6 Th at 3.42 Å", "Br2": "3 Th at 3.15 Å [BrTh₃ trigonal pyramid]"}, "shortest_distances_of_other_pairs_Å": {"Th–Th": 3.84}, "lowest_mixture_of_other_formulas": [{"formula": "Th2OsBr2", "space_group": "R-3m", "share_of_atoms": 0.556, "formation_energy_eV_per_atom": -1.25, "structure_is_from": "Alexandria"}, {"formula": "Th2OsBr", "space_group": "R-3m", "share_of_atoms": 0.444, "formation_energy_eV_per_atom": -0.908, "structure_is_from": "Alexandria"}], "energy_above_that_mixture_meV_per_atom": -4}, "notes_on_the_results": {"notes": ["DFT reaches this structure both by itself and after a learned potential has taken the relaxation's first steps. No distortion of lower symmetry was looked for, except any that an order of spins or orbitals brings, so the crystal may be unstable against one.", "Through its 3 Br, Th1 shares corners with 6 Th (Th–Br–Th 82°). Through its 3 Br, Th2 shares edges with 3 Th, and corners with 9 Th (Th–Br–Th 74 to 180°). That count leaves out Os.", "The strongest bonds, judged by their lengths, form layers, and the shortest contact between those is Br–Br at 3.86 Å.", "No lower state came from starting with parallel or opposed spins."]}, "run_times": {"relaxation_and_ground_state": ["The learned potential PET-MAD, first guess at the structure, which DFT may not use (9 atoms): 12 s on 4 vCPUs (AMD EPYC).", "Our DFT code, r²SCAN+rVV10 single point, 7 runs (9 atoms): from 13 s (162 k-points, light settings) to 32 s (162 k-points, spin-polarised, light settings) on 4 vCPUs (Intel Xeon), summing to 2.4 min.", "Our DFT code, r²SCAN+rVV10 single point, 3 runs (18 atoms, spin-polarised, light settings): from 13 s (81 k-points) to 42 s (100 k-points) on 16 vCPUs (Intel Xeon), summing to 88 s.", "Our DFT code, r²SCAN+rVV10 relaxation, 3 runs (9 atoms): from 9 s (441 k-points, 7 steps) to 14 s (98 k-points, 7 steps) on 16 vCPUs, summing to 37 s.", "Our DFT code, r²SCAN+rVV10 single point with band energies (9 atoms, 225 k-points, bands at 115 k-points): 7 s on 16 vCPUs (AMD EPYC).", "Our DFT code, r²SCAN+rVV10 single point with density of states (9 atoms, 98 k-points, 784-point k-mesh for the density of states): 10 s on 16 vCPUs (Intel Xeon).", "Our DFT code, r²SCAN+rVV10+SOC single point with density of states (9 atoms, 98 k-points, 784-point k-mesh for the density of states): 43 s on 16 vCPUs (Intel Xeon).", "Together these used 60 vCPU-minutes."]}}